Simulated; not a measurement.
{"formula": "FeAt3O9", "space_group": "P6_3", "property": "relaxed structure and formation energy", "method": {"name": "r²SCAN", "program": "our DFT code", "known_error": "On oxides and halides in our tests, it missed measured formation enthalpies by 0.07 eV per atom and volumes by 1% on average."}, "notes": ["DFT took every step of the relaxation. No distortion of lower symmetry was looked for, except any that an order of spins or orbitals brings, so the crystal may be unstable against one.", "The values with spin–orbit coupling rest on a further run, with no atom moved and the spins started along c. All the others leave it out. In our tests on six compounds, our DFT code and VASP differed by 0.01 eV per atom on average in the coupling's effect on the formation energy.", "The hull is built from a list of measured and predicted phases of these elements, in the same method. Most of those were relaxed by a learned potential and then loosely by DFT, which in a few left the potential's cell as it was.", "A label such as O1 counts that element's sites, in the structure's order.", "Our list of phases has no other structure of this formula, so none was compared.", "Nearly all the compounds of At from which the hull is built are copies of like elements' compounds, so a missing competing phase is likelier than usual.", "Spin–orbit coupling, left out unless a result names it, is strong in At. In our r²SCAN tests it raised four astatides' formation energies by 0.2 eV per At atom, lowered KAtF₄'s by as much, and narrowed the astatides' gaps by up to 0.9 eV.", "Astatine has no stable isotope, so this crystal is radioactive.", "With spin–orbit coupling a gap in r²SCAN is usually too narrow, so it needn't be nearer the real one than the gap without.", "r²SCAN can choose the wrong magnetic order, or give one to a crystal that really has none."], "caution": "Some of these results are doubtful; see the notes after them.", "values": {"formation_energy_eV_per_atom": -0.583, "energy_above_hull_meV_per_atom": 7, "band_gap_eV": 1.72, "gap_is_direct": false, "least_direct_gap_eV": 1.82, "density_g_per_cm3": 7.54, "volume_Å3_per_atom": 14.06, "magnetic_order": "antiferromagnetic", "kind_of_order_is_decided_in_this_method": true, "net_moment_μB_per_formula_unit": 0.0, "formation_energy_with_spin_orbit_eV_per_atom": -0.459, "band_gap_with_spin_orbit_eV": 1.35, "dimensions_of_bonding": 3, "is_polar": true, "nearest_neighbours_Å": {"At–O": 1.95, "Fe–O": 2.0}, "neighbours": {"Fe": "6 O (3 at 2.00 and 3 at 2.01 Å) [FeO₆ octahedron, angles 83 to 99°]", "At": "6 O (3 at 1.95 to 2.04 and 3 at 2.36 to 2.60 Å)", "O1": "2 At at 1.95 and 2.36 Å (131° apart)", "O2": "1 Fe at 2.00 Å and 2 At at 2.04 and 2.49 Å", "O3": "2 At at 1.98 and 2.60 Å and 1 Fe at 2.01 Å"}, "lowest_mixture_of_other_formulas": [{"formula": "At2O5", "space_group": "P2_1/c", "share_of_atoms": 0.808, "formation_energy_eV_per_atom": -0.33, "structure_is_by_analogy": true}, {"formula": "Fe2O3", "space_group": "R-3c", "share_of_atoms": 0.192, "formation_energy_eV_per_atom": -1.688, "structure_is_from": "the Materials Project"}], "energy_above_that_mixture_meV_per_atom": 7}, "structure": {"cell": {"a": 9.064, "c": 5.136}, "sites": [["Fe", "2b", "1/3", "2/3", 0], ["At", "6c", 0.0315, 0.3416, 0.4238], ["O", "6c", 0.0862, 0.2277, 0.1513], ["O", "6c", 0.1228, 0.5638, 0.2202], ["O", "6c", 0.1924, 0.7254, 0.7663]], "relaxed_in": "r²SCAN", "before_relaxation": {"source": "a guess, made by putting other elements into another crystal's structure, with its cell estimated from like compounds, by learned potentials and a fit to DFT's volumes", "space_group": "P6_3", "cell": {"a": 9.047, "c": 5.147}, "sites": [["Fe", "2b", "1/3", "2/3", 0], ["At", "6c", 0.022, 0.3364, 0.365], ["O", "6c", 0.0512, 0.2232, 0.112], ["O", "6c", 0.1272, 0.5467, 0.2166], ["O", "6c", 0.1883, 0.7115, 0.7705]]}}, "notes_on_the_results": {"notes": ["Through its 6 O, Fe shares edges with 3 At, and corners with 6 At. Through its 6 O, At shares an edge with 1 Fe, and corners with 2 Fe and 6 At (At–O–At 117 to 131°).", "The formation energy is relative to ferromagnetic bcc Fe, solid At₂ (a calculated form, as the solid has never been made) and O₂ molecules.", "The band gap is indirect, from a point near k = (0.34, 0.33, 0.22) to L. The least direct gap lies at a point near k = (0.34, 0.31, 0.28). Here k is in the reciprocal axes of the conventional cell.", "Its band edges weren't searched for again with spin–orbit coupling, so its gap with that may be too wide.", "Without a U, the gap in r²SCAN of a compound with moments on an open d shell can be several times too narrow."]}, "run_times": {"relaxation_and_ground_state": ["Our DFT code, r²SCAN single point, 4 runs (26 atoms): from 35 s (36 k-points, light settings) to 4.1 min (45 k-points, spin-polarised) on 4 vCPUs (Intel Xeon), summing to 8.3 min.", "Our DFT code, r²SCAN single point, 6 runs (spin-polarised): from 44 s (26 atoms, 4×4×4 k-mesh, light settings) to 2.5 min (52 atoms, 32 k-points, light settings) on 16 vCPUs (Intel Xeon), summing to 8.7 min.", "Our DFT code, r²SCAN relaxation (26 atoms, 45 k-points, spin-polarised, 16 steps): 6.6 min on 16 vCPUs (Intel Xeon).", "Our DFT code, r²SCAN single point with band energies, 4 runs (26 atoms, spin-polarised): from 68 s (36 k-points, bands at 17 k-points) to 5.3 min (128 k-points, bands at 79 k-points) on 16 vCPUs (Intel Xeon), summing to 14 min.", "Our DFT code, r²SCAN+SOC single point with band energies (26 atoms, 36 k-points, bands at 17 k-points): 11 min on 16 vCPUs (Intel Xeon).", "Together these used 11 vCPU-hours."]}}